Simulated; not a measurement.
{"formula": "YMg2Si2", "space_group": "I4/mmm", "property": "plasma frequency and Fermi velocity", "method": {"name": "r²SCAN", "program": "The DFT code and BoltzTraP2 26.3.1", "known_error": "In our tests on 28 metals, its plasma frequencies missed the measured ones by 13% in the median and were mostly too high, most of all in the magnets Fe and FeSn, at 1.7 and 2.6 times the measured."}, "notes": ["BoltzTraP2 interpolated the bands from 187 irreducible k-points. The sums over the Fermi surface are at 300 K, without spin–orbit coupling. The plasma frequency is Drude's, unscreened. All electrons are taken to have one mean free path λ, which isn't calculated. Correlations that make electrons heavier are left out."], "values": {"plasma_frequency_eV": 4.83, "rms_fermi_velocity_1e5_m_per_s": 6.88, "resistivity_times_mean_free_path_1e-16_ohm_m2": 15.4, "lowest_plasma_frequency_eV": 4.15, "highest_plasma_frequency_eV": 5.97, "resistivity_times_mean_free_path_along_best_axis_1e-16_ohm_m2": 10.6, "resistivity_times_mean_free_path_along_worst_axis_1e-16_ohm_m2": 19.9}, "structure": {"cell": {"a": 4.18, "c": 11.514}, "sites": [["Y", "2a", 0, 0, 0], ["Mg", "4d", 0, 0.5, 0.25], ["Si", "4e", 0, 0, 0.3983]], "relaxed_in": "r²SCAN", "starting_structure": "a calculated one from the Open Quantum Materials Database"}, "ground_state": {"method": "r²SCAN", "program": "dft", "energy_above_hull_meV_per_atom": 93, "magnetic_order": "none"}, "notes_on_the_results": {"notes": ["The plasma frequency is 4.15 eV in the ab plane and 5.97 along c, with a root mean square of 4.83. On their own k-mesh, these sums have 0.38 states per eV and atom at the Fermi level.", "The resistivity times λ is 19.9 × 10⁻¹⁶ Ω m² in the ab plane and 10.6 along c, with a harmonic mean of 15.4.", "The remaining notes are on the crystal's structure and ground state.", "Another structure of this formula, one built by analogy with a form of CeMg₂Si₂, in space group P4/mmm, lies 29 meV per atom below the crystal."]}, "run_times": {"this_property": ["r²SCAN single point with band energies, 3 runs (5 atoms, 512 k-points): from 8 s (bands at 187 k-points) to 13 s (bands at 320 k-points) on 4 vCPUs (Intel Xeon), summing to 31 s.", "BoltzTraP2, band interpolation and Boltzmann transport, 2 runs (5 atoms): 6 s (4 bands, 87 irreducible k-points) and 6 s (5 bands, 187 irreducible k-points) on 4 vCPUs (AMD EPYC).", "Together these used 2.9 vCPU-minutes."]}}